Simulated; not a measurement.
{"formula": "Pb3O2(SO4)", "space_group": "Cmcm", "property": "Bader charges", "method": {"name": "r²SCAN+rVV10, with Bader's analysis of the density", "program": "our DFT code", "known_error": "In our tests on over 100 crystals, our DFT code's and VASP's mean charges of an element differed by 0.01 e in the median, and by about 0.3 e at most, in perchlorates, where our DFT code's match a calculation with all the electrons."}, "notes": ["Sites are numbered by element in the order of the structure's list, and are given only where an element's atoms differ by 0.05 e or more.", "A Bader charge is not an oxidation state: in a salt it's usually smaller, and in an alloy it also counts how the atoms share the space.", "Our own script averages the atoms' charges, and gives any maximum of the density on a bond between two like atoms of a non-metal or metalloid to those atoms.", "The values leave out spin–orbit coupling.", "The remaining notes are on the crystal's structure and ground state.", "The gap in r²SCAN+rVV10 is typically 20 to 30% too narrow, by our tests.", "With spin–orbit coupling a gap in r²SCAN+rVV10 is usually too narrow, so it needn't be nearer the real one than the gap without."], "caution": "The crystal's structure or ground state is in some doubt; see the notes after the results.", "structure": {"cell": {"a": 10.247, "b": 11.634, "c": 5.872}, "sites": [["Pb", "4c", 0, 0.1067, 0.25], ["Pb", "8g", 0.2439, 0.3949, 0.25], ["S", "4c", 0, 0.6363, 0.25], ["O", "8e", 0.1418, 0, 0], ["O", "8f", 0, 0.2922, 0.5434], ["O", "8g", 0.1197, 0.5635, 0.25]], "relaxed_in": "r²SCAN+rVV10", "starting_structure": "a calculated one from the Materials Project"}, "values": {"mean_charges_e": {"Pb": 1.39, "S": 4.07, "O": -1.37}, "charges_of_unlike_sites_e": {"O1": -1.24, "O2": -1.45, "O3": -1.43}, "mean_basin_volumes_Å3": {"Pb": 25.9, "S": 3.5, "O": 15.6}}, "ground_state": {"method": "r²SCAN+rVV10", "program": "our DFT code", "energy_above_hull_meV_per_atom": 49, "magnetic_order": "none"}, "notes_on_the_results": {"notes": ["The remaining notes are on the crystal's structure and ground state.", "Another structure of this formula, a measured one (COD 8103588) in space group P2_1/m, lies 44 meV per atom below the crystal."]}, "run_times": {"this_property": ["Our DFT code, r²SCAN+rVV10 single point with Bader charges (20 atoms, 120 k-points): 15 s on 16 vCPUs (AMD EPYC)."]}}